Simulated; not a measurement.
{"property": "binding of a point defect to a dislocation", "host": "SiC", "host_structure": "4H", "dislocation": "basal 90° Shockley partial", "burgers_vector": "1/3⟨1-100⟩, 1.78 Å long", "line": "⟨11-20⟩", "glide_plane": "(0001)", "core": "Si core", "form": "glide set, with the single-period reconstruction, which in r²SCAN lies 0.08 eV/Å above the lowest form found", "defect": "interstitial C", "series": ["Interstitials at the basal 90° Shockley partial (Si core; single period) in 4H-SiC, by defect", "Interstitial C at the dislocations of 4H-SiC, by dislocation"], "definition": "The defect's energy in the perfect crystal less that at its best place found at the core, each over the same cell without it, so that a positive value means attraction. The defect is defined by the atoms added and removed, and may take any shape. The main value has the Fermi level at the middle of each method's own gap, and on each side the charge that HSE06 makes stable there, among those found. The cores' own bands keep their filling.", "cell": "A periodic cell of 896 atoms, 12.3 Å long along the line, has two straight dislocations of opposite sign, joined by a ribbon of single Shockley stacking fault. Each lies 19 Å from the nearest other, and the cell was strained to cancel its mean stress, except along the line. The two cores are chemically unlike. One dislocation takes the defect.", "method": "Plane-wave PAW DFT in our DFT code, at 0 K, with no vibrations or spin–orbit coupling. Every run has a cutoff of 330 eV (the middle of its fade, and below the program's default for many elements) and Gaussian smearing of 0.01 eV. r²SCAN relaxed the structures, at its own lattice. The values in HSE06 and a dielectric-dependent r²SCAN hybrid (15.1% exact exchange, which is 1/ε∞ in r²SCAN) are single points on those. Each supercell's energy follows our DFT code's search for lower electronic states, magnetic ones included. The reference is a perfect supercell of 896 atoms with the same length along the line. Forces are under 0.02 eV/Å, at the k-point (¼, ¼, ¼). Charged cells have Kumagai and Oba's correction, with r²SCAN's static permittivity (a mean of 10.0), and the two cells are aligned by the potential at the atoms farthest from the cores. A charge counts only where our own test finds its carriers bound to the defect, and not spread through the cell or along a core. A carrier that only a hybrid's own relaxation would trap is missed.", "search": "At the core the learned potential PET-MAD made 96 relaxations, from unlike hollows and other places and from random leaps. At each charge of the main search another learned potential relaxed 76 starts. In 280 more in all, the interstitial had changed places with a near atom. DFT relaxed 32 structures: the lowest of those, and at other charges its own lowest and some with a bond opened. The perfect crystal was searched likewise, with 18 in DFT.", "known_errors": "This kind of calculation missed its small check against measurements. In Si, r²SCAN binds neutral O 44% and neutral B 90% more strongly than measured, and neutral Au 53% more weakly, though measurements average over sites. A weaker check of sites, mostly against images of nitride alloys, passed with 9 of 10: in eight cases in GaN, AlN and diamond (four from one experiment) r²SCAN puts the solute on the observed side of the core, as its size alone would, and in GaN it picks the dislocation that gathers more Al, but not the one that gathers more Mg. Binding energies in other hosts, and the charge levels, are unchecked. In 15 repeats, a cell with 1.8 times the atoms changed r²SCAN's binding by 0.025 eV (3%) on average, and by up to 0.08 eV (20%) for a charged dopant in GaAs. In 5, a longer line changed it by 0.016 eV (1%) on average. In 29 random cases, two searches from different seeds, one twice as wide and neither with exchanges of atoms, gave main values within 0.05 eV in 25. For a vacancy and an interstitial in SiC they differed by 0.6 and 0.7 eV (19 and 66%). In 6 cases the energy at some charge differed by over 0.1 eV, so the other charges and the levels are less sure. On 67 bindings in 14 semiconductors, r²SCAN in VASP differed by 0.024 eV (2%) on average, and at most by 0.18 eV (43%), for Cu in InP. That leaves out five in which VASP ended in another spin state, and those in which it gave no value. In 58 tests of r²SCAN, PBEsol and RPBE on small cells, these settings gave forces within 0.5% of those at 600 eV with the default cores.", "doubts": ["Some of these results are doubtful; see the notes after them."], "charge": {"at_the_core": 0, "in_the_perfect_crystal": 0}, "binding_energy_eV": {"r²SCAN": 3.85, "HSE06": 3.84, "dielectric-dependent r²SCAN hybrid": 3.88}, "agreement": "All find attraction. They span 0.04 eV, or 1% of their mean size.", "by_charge": {"+2": {"r²SCAN at the core": "a central C with 1 C + 2 Si at 1.39–1.89 Å, 0.0 μB, but not stable while the clean core is neutral, so the core itself may hold these carriers", "r²SCAN in the perfect crystal": "2 C at 0.57–0.70 Å from the defect's middle, 0.0 μB"}, "+1": {"r²SCAN at the core": "a central C with 1 C + 2 Si at 1.46–1.82 Å, 1.0 μB", "r²SCAN in the perfect crystal": "2 C + 2 Si at 0.45–2.03 Å from the defect's middle, 1.0 μB", "binding_eV": {"r²SCAN": 3.79, "HSE06": 3.81}}, "0": {"r²SCAN at the core": "2 C + 2 Si at 0.38–1.97 Å from the defect's middle, 0.0 μB", "r²SCAN in the perfect crystal": "2 C + 2 Si at 0.59–2.06 Å from the defect's middle, 2.0 μB", "binding_eV": {"r²SCAN": 3.85, "HSE06": 3.84}}, "−1": {"r²SCAN at the core": "2 C + 2 Si at 0.53–2.05 Å from the defect's middle, 1.0 μB", "r²SCAN in the perfect crystal": "a central C with 1 C + 3 Si at 1.43–2.05 Å, 1.0 μB", "binding_eV": {"r²SCAN": 4.52, "HSE06": 4.52}}, "−2": {"r²SCAN at the core": "a central C with 1 C + 3 Si at 1.55–2.04 Å, 0.0 μB", "r²SCAN in the perfect crystal": "a central C with 1 C + 3 Si at 1.46–1.97 Å, 0.0 μB", "binding_eV": {"r²SCAN": 4.79, "HSE06": 4.77}}}, "charge_levels": {"about": "Transitions between the charges that count, in eV above the perfect crystal's valence edge, so with no shallow, hydrogen-like ones. HSE06 has only the charges that r²SCAN makes stable in or near its gap, at the core or in the crystal. The core's are given only within the window in which the clean core stays neutral, as judged by the clean array's bands and by opening a bond to trap two carriers.", "r²SCAN": {"crystal's_gap": 2.61, "in_the_perfect_crystal": {"+2/+1": 0.63, "+1/0": 1.13, "0/−1": 2.22, "−1/−2": 2.32}, "window": [0.51, 2.07], "at_the_core": {"+1/0": 1.08, "0/−1": 1.54}, "binding_eV_with_the_Fermi_level_at_the_window's_ends": [3.67, 4.39]}, "HSE06": {"crystal's_gap": 3.14, "in_the_perfect_crystal": {"+2/+1": 0.99, "+1/0": 1.52, "0/−1": 2.58, "−1/−2": 2.69}, "window": [0.76, 2.61], "at_the_core": {"+1/0": 1.48, "0/−1": 1.9, "−1/−2": 2.44}, "binding_eV_with_the_Fermi_level_at_the_window's_ends": [3.58, 4.69]}}, "by_place": {"about": "r²SCAN's binding at each unlike place that it relaxed, with the charge 0 there and in the perfect crystal.", "columns": ["x from the core's middle (Å)", "y", "the clean site's volume (% over the crystal's)", "nearest atoms", "binding (eV)"], "rows": [[-0.7, 0.4, 4.2, "2 C + 2 Si at 0.38–1.97 Å from the defect's middle, with 0 μB, for 2 in the crystal", 3.85], [0.5, 0.2, 6.8, "a central C with 1 C + 3 Si at 1.54–1.94 Å, with 0 μB, for 2 in the crystal", 3.81], [-0.6, 0.0, 7.1, "a central C with 1 C + 3 Si at 1.55–2.04 Å, with 0 μB, for 2 in the crystal", 3.63], [-0.6, -0.1, 9.3, "a central C with 1 C + 3 Si at 1.60–1.92 Å, with 0 μB, for 2 in the crystal", 3.59]]}, "structures_in_r²SCAN": {"about": "Of the main states. Atoms are given in Å from the middle of the defect, with z along the line, and at the core y normal to (0001). The crystal's nearest neighbours are 1.89 Å apart. An interstitial's clean site is the six nearest atoms of the clean cell.", "clean_core": {"period_ang": 3.08, "in_6.16_ang_of_line": {"rings_of_3_4_5_or_7_atoms": {"5": 2, "7": 6}, "atoms_without_their_four_usual_neighbours": {"Si bonded to 3 C and 1 Si": 4}}, "shortest_and_longest_bonds_ang": {"Si–C": [1.84, 2.02], "Si–Si": [2.39, 2.39]}, "least_and_greatest_bond_angle_deg": [95, 134]}, "at_the_core": {"ang_from_the_core's_middle": 0.8, "side": "the extra half-plane's (compressed)", "clean_site's_Voronoi_volume_percent_over_the_crystal's": 4.2, "electron's_potential_energy_at_the_clean_site_over_the_far_atoms'_eV": 0.03, "nearest_atoms": "2 C + 2 Si at 0.38–1.97 Å from the defect's middle", "host_atoms_that_moved_over_0.3_bonds": 1, "moment_added_to_the_cell_muB": 0.0, "atoms": ["C 0.07 -0.13 0.35", "Si -0.27 0.49 -1.27", "C -1.11 -0.43 1.17", "Si 1.80 0.34 0.72", "C -0.64 2.25 -0.81", "Si -0.82 -2.29 0.90", "C 2.58 -0.35 -0.81", "C -1.37 -0.42 -2.35", "Si -0.46 0.36 2.74", "Si 1.79 0.43 -2.32", "C 1.91 2.21 0.76", "Si -2.96 0.20 0.88", "C 1.10 -2.82 0.81", "Si 2.11 -2.21 -0.75", "Si 1.10 2.88 -0.78", "Si -1.49 2.75 0.79", "C -0.65 2.19 2.37", "Si -0.89 -2.25 -2.25"]}, "in_the_perfect_crystal": {"nearest_atoms": "2 C + 2 Si at 0.59–2.06 Å from the defect's middle", "host_atoms_that_moved_over_0.3_bonds": 1, "moment_added_to_the_cell_muB": 2.0, "relaxation_volume_from_the_cell's_pressure_ang3": 13.3, "atoms": ["C -0.50 0.31 0.00", "C 0.66 -0.41 0.00", "Si -0.98 0.72 -1.66", "Si -0.97 0.72 1.66", "Si 0.23 -2.14 0.00", "Si 2.14 0.57 0.00", "C 0.09 -0.01 -3.05", "C 0.09 -0.01 3.05", "C 1.88 2.45 0.00", "C -0.77 -2.57 1.53", "C -0.77 -2.57 -1.53", "C -2.68 -0.02 1.59", "C -2.68 -0.02 -1.59", "C -0.83 2.57 -1.58", "C -0.83 2.57 1.58", "C 2.89 -0.05 1.58", "C 2.89 -0.05 -1.58", "C 2.01 -2.69 0.00"]}}, "notes_on_the_results": {"doubts": ["This form of the core is metastable, and its atoms have moved, so part of the binding may be its own fall towards a lower form."]}, "run_times": ["r²SCAN relaxation of the host alone in the dipole's cell, with a search for lower electronic states, in our DFT code (896 atoms): 529 s on 32 vCPUs (AMD EPYC).", "a search of a defect's sites and shapes, with the learned potential PET-MAD, 2 runs (896 atoms): 551 to 1,042 s each on 16 vCPUs (AMD EPYC).", "r²SCAN relaxation of the defect in the dipole's cell, with a search for lower electronic states, in our DFT code, 32 runs (897 atoms): 33 to 143 s each on one H100.", "relaxations with a learned potential, and not DFT, 20 runs (897 atoms): 20 to 46 s each on one shared H100.", "HSE06 single point of the defect in the dipole's cell, with a search for lower electronic states, in our DFT code, 5 runs (897 atoms): 61 to 65 s each on one H100.", "HSE06 single point of the host alone in the dipole's cell, with a search for lower electronic states, in our DFT code (896 atoms): 61 s on one H200.", "r²SCAN relaxation of carriers that the clean core traps, in the dipole's cell, with a search for lower electronic states, in our DFT code, 2 runs (896 atoms): 951 to 1,239 s each on 32 vCPUs (AMD EPYC).", "HSE06 single point of carriers that the clean core traps, in the dipole's cell, with a search for lower electronic states, in our DFT code (896 atoms): 58 s on one H100.", "dielectric-dependent r²SCAN hybrid single point of the defect in the dipole's cell, with a search for lower electronic states, in our DFT code (897 atoms): 95 s on one H100.", "dielectric-dependent r²SCAN hybrid single point of the host alone in the dipole's cell, with a search for lower electronic states, in our DFT code (896 atoms): 83 s on one H100.", "r²SCAN relaxation of the host alone in the perfect supercell, with a search for lower electronic states, in our DFT code (896 atoms): 455 s on 32 vCPUs (AMD EPYC).", "r²SCAN relaxation of the defect in the perfect supercell, with a search for lower electronic states, in our DFT code, 18 runs (897 atoms): 857 to 7,395 s each on 32 vCPUs (AMD EPYC, Intel Xeon).", "HSE06 single point of the defect in the perfect supercell, with a search for lower electronic states, in our DFT code, 2 runs (897 atoms): 63 to 67 s each on one H100.", "HSE06 single point of the host alone in the perfect supercell, with a search for lower electronic states, in our DFT code (896 atoms): 61 s on one H200.", "HSE06 single point of the defect in the perfect supercell, with a search for lower electronic states, in our DFT code, 3 runs (897 atoms): 58 to 68 s each on one H200.", "dielectric-dependent r²SCAN hybrid single point of the defect in the perfect supercell, with a search for lower electronic states, in our DFT code (897 atoms): 77 s on one H200.", "dielectric-dependent r²SCAN hybrid single point of the host alone in the perfect supercell, with a search for lower electronic states, in our DFT code (896 atoms): 88 s on one H100."]}